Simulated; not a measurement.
{"formula": "Na4Ni5O10", "space_group": "P-1", "property": "magnetic ground state among collinear orders", "method": {"name": "r²SCAN+U (U = 2.4 eV on Ni)", "program": "dft", "known_error": "On oxides and halides with a U in our tests, it told rightly whether a magnet has a net moment or is an antiferromagnet in 158 of 184, missed measured ordered moments by 0.3 μB on average, and gave an order to 10 of 11 that really have none. Its competing phases and elements may have used any of our builds. Put on one zero, their energies agreed within 0.13 meV per atom in nine of ten, but about one magnetic run in fifty ended in another state."}, "notes": ["The moments are spins alone, and a site's is that within a sphere whose radius is about 0.4 of its atom's shortest bond.", "A label such as Ni1 counts that element's sites, in the structure's order.", "In our tests on oxides of divalent Mn or Ni, the gap in r²SCAN with a U was mostly too narrow, by up to 1.8 eV."], "caution": "Some of these results are doubtful; see the notes after them.", "structure": {"cell": {"a": 5.12, "b": 6.266, "c": 6.847, "alpha": 110.05, "beta": 96.36, "gamma": 106.21}, "sites": [["Na", "2i", 0.1857, 0.8786, 0.3741], ["Na", "2i", 0.3993, 0.306, 0.8103], ["Ni", "1a", 0, 0, 0], ["Ni", "2i", 0.2037, 0.4027, 0.4026], ["Ni", "2i", 0.3983, 0.8006, 0.7958], ["O", "2i", 0.1021, 0.9051, 0.711], ["O", "2i", 0.1301, 0.4897, 0.6755], ["O", "2i", 0.316, 0.3185, 0.1408], ["O", "2i", 0.3321, 0.8856, 0.0737], ["O", "2i", 0.479, 0.7234, 0.5231]], "relaxed_in": "r²SCAN+U (U = 2.4 eV on Ni)", "starting_structure": "a calculated one from the Materials Project"}, "values": {"magnetic_order": "antiferromagnetic", "kind_of_order_is_decided_in_this_method": false, "net_moment_μB_per_formula_unit": 0.0, "site_moments_μB": {"Ni1": [1.66, -1.66], "Ni2": [0.99, -0.99], "Ni3": [0.06, -0.06], "O1": [0.03, -0.03], "O2": [0.15, -0.15], "O4": [0.05, -0.05], "O5": [0.11, -0.11]}, "list_of_orders": [{"order": "the ground state's order (spins opposed in none of the Ni1–Ni2 pairs at 2.86 Å, all of the Ni2–Ni2 pairs at 2.90 Å and all of the Ni1–Ni2 pairs at 5.54 Å)", "energy_meV_per_magnetic_atom": -3.4}, {"order": "spins opposed in none of the Ni1–Ni2 pairs at 2.86 Å, all of the Ni2–Ni2 pairs at 2.90 Å and none of the Ni1–Ni2 pairs at 5.54 Å", "energy_meV_per_magnetic_atom": -3.2}, {"order": "spins opposed in all of the Ni1–Ni2 pairs at 2.86 Å, none of the Ni2–Ni2 pairs at 2.90 Å and none of the Ni1–Ni2 pairs at 5.54 Å", "energy_meV_per_magnetic_atom": -2.7}, {"order": "parallel spins", "energy_meV_per_magnetic_atom": 0}]}, "ground_state": {"method": "r²SCAN+U", "program": "dft", "energy_above_hull_meV_per_atom": 0}, "notes_on_the_results": {"notes": ["By their coarse meshes of k-points, the list's energies can be several meV off.", "The magnetic order is undecided, since the lowest states are too close to rank with confidence. One of them has a net moment of 2.0 μB per formula unit, and the values are for another. Spins are parallel out to 2.86 Å, and opposed in all of the Ni2–Ni2 pairs at 2.90 Å and in all at 2.92 Å. The spins form (001) layers 1.2 to 2.5 Å apart, three up and three down.", "This is the lowest state found from 18 collinear starts. The list's distances and energies, per magnetic atom, are from rougher runs with fewer k-points, on the structure relaxed from parallel spins. With the two compared states relaxed and with the full k-points, this state lies 3.6 meV per magnetic atom below parallel spins. The gap depends on the order: in r²SCAN+U and on the same k-points, another state, with a net moment of 2.0 μB per formula unit, has a gap that is 0.07 eV wider. In the rougher runs, an opposed order at −1.8 meV per magnetic atom has a gap in r²SCAN+U that is 0.20 eV wider than parallel spins'. The list leaves out further states, from −2.4 up. The atoms that count as magnetic here are 3/5 of the Ni.", "The electrons with a U may settle in several states, and this is the lowest that a search found in this cell."]}}